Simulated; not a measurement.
{"formula": "Bi2Te2S", "space_group": "R3m", "property": "relaxed structure and formation energy", "method": {"name": "r²SCAN+rVV10", "program": "dft", "known_error": "On layered crystals in our tests, it missed measured formation enthalpies by 0.08 eV per atom and volumes by 1.9% on average. Its competing phases and elements may have used one too. Put on one zero, their energies agreed within 0.13 meV per atom in nine of ten, but about one magnetic run in fifty ended in another state."}, "notes": ["A learned potential took the relaxation's first steps, and DFT finished it. No distortion of lower symmetry was looked for, except any that an order of spins or orbitals brings, so the crystal may be unstable against one.", "The hull is built from a list of measured and predicted phases of these elements, in the same method. Most of those were relaxed by a learned potential and then loosely by DFT, which in a few left the potential's cell as it was.", "Without spin–orbit coupling, which lowers free atoms of Tl, Pb, Bi and Po, the cohesive energy is too high.", "A label such as Bi1 counts that element's sites, in the structure's order.", "The formation energy is relative to rhombohedral Bi, trigonal Te and orthorhombic S₈.", "The relaxed crystal is itself among the listed phases, one from the Materials Project.", "Without spin–orbit coupling, the gap in r²SCAN+rVV10 of a compound of Pb, Bi or Po can be far wider than the real one, as it is in PbTe and Bi₂Te₃.", "With spin–orbit coupling a gap in r²SCAN+rVV10 is usually too narrow, so it needn't be nearer the real one than the gap without."], "values": {"formation_energy_eV_per_atom": -0.287, "energy_above_hull_meV_per_atom": 51, "cohesive_energy_eV_per_atom": 2.92, "band_gap_eV": 1.03, "gap_is_direct": false, "least_direct_gap_eV": 1.1, "density_g_per_cm3": 7.39, "volume_Å3_per_atom": 31.71, "magnetic_order": "none", "formation_energy_with_spin_orbit_eV_per_atom": -0.19, "band_gap_with_spin_orbit_eV": 0.0, "states_at_fermi_level_with_spin_orbit_per_eV_per_atom": null, "dimensions_of_bonding": 2, "is_polar": true, "nearest_neighbours_Å": {"Bi–S": 2.79, "Bi–Te": 3.03}, "neighbours": {"Bi1": "6 Te (3 at 3.03 and 3 at 3.27 Å) [BiTe₆ octahedron, angles 81 to 94°]", "Bi2": "3 S at 2.79 Å and 3 Te at 3.21 Å [BiS₃Te₃ octahedron, angles 83 to 100°]", "Te1": "3 Bi at 3.03 Å", "Te2": "6 Bi (3 at 3.21 and 3 at 3.27 Å)", "S": "3 Bi at 2.79 Å"}, "lowest_mixture_of_other_formulas": [{"formula": "Bi2Te3", "space_group": "R-3m", "share_of_atoms": 0.667, "formation_energy_eV_per_atom": -0.268, "structure_is_from": "the Materials Project"}, {"formula": "Bi2S3", "space_group": "Pnma", "share_of_atoms": 0.333, "formation_energy_eV_per_atom": -0.454, "structure_is_from": "the Materials Project"}], "energy_above_that_mixture_meV_per_atom": 42}, "measured": ["Measured on Bi2Te2S (R-3m): band gap 0.22 eV (polycrystal, from the Seebeck coefficient against temperature).", "Measured on Bi2Te2S (tetradymite, R-3m): density 7.3 g/cm³.", "Measured on Bi2Te2S (tetradymite, R-3m): density 7.581 g/cm³ (natural mineral).", "Measured on Bi2Te2S (R-3m): volume 32.48 Å³/atom (diffraction).", "Measured on Bi2Te2S (R-3m): volume 32.29 Å³/atom (diffraction)."], "structure": {"cell": {"a": 4.272, "c": 30.088}, "sites": [["Bi", "3a", 0, 0, 0], ["Bi", "3a", 0, 0, 0.1934], ["Te", "3a", 0, 0, 0.3917], ["Te", "3a", 0, 0, 0.5951], ["S", "3a", 0, 0, 0.8171]], "relaxed_in": "r²SCAN+rVV10", "before_relaxation": {"source": "a calculated one from the Alexandria database", "space_group": "R3m", "cell": {"a": 4.313, "c": 30.928}, "sites": [["Bi", "3a", 0, 0, 0], ["Bi", "3a", 0, 0, 0.1965], ["Te", "3a", 0, 0, 0.3908], ["Te", "3a", 0, 0, 0.5969], ["S", "3a", 0, 0, 0.821]]}}, "notes_on_the_results": {"notes": ["The values with spin–orbit coupling rest on a further run, with no atom moved. All the others leave it out. In our tests on four compounds of Pb, formation energies lay 0.12 eV per atom below measured enthalpies on average without the coupling, and 0.03 below with it. Its states at the Fermi level have no value with spin–orbit coupling, since the mesh of k-points doesn't resolve so few.", "Through its 6 Te, Bi1 shares edges with 9 Bi, and corners with 3 Bi (Bi–Te–Bi 179°). Through its 3 Te and 3 S, Bi2 shares edges with 9 Bi, and corners with 3 Bi (Bi–Te–Bi 179°).", "The strongest bonds, judged by their lengths, form layers, and the shortest contact between those is Te–S at 3.71 Å.", "The crystal lies 51 meV per atom above another structure of this formula, a measured one (COD 9012420) in space group R-3m. That structure has a formation energy of −0.339 eV per atom and 32.7 Å³ per atom, and is listed with 5 atoms in its primitive cell. On its own mesh of k-points, that structure's gap is 0.8 eV in r²SCAN+rVV10 (a full calculation, which looks between those k-points, may find it up to 1 eV narrower, or closed).", "No moments survive from a start with parallel spins.", "The band gap is indirect, from a point near k = (0, 0.07, 1.2) to Γ. At their nearest, the two edges' k-points lie 0.28 Å⁻¹ apart. The least direct gap lies at Γ. Here k is in the reciprocal axes of the conventional cell.", "With spin–orbit coupling any gap is at most 0.05 eV."]}, "run_times": {"relaxation_and_ground_state": ["The learned potential PET-MAD, first guess at the structure, which DFT may not use (5 atoms): 10 s on 4 vCPUs (Intel Xeon).", "r²SCAN+rVV10 single point, 2 runs (5 atoms): 6 s (64 k-points, spin-polarised) and 6 s (49 k-points) on 4 vCPUs (AMD EPYC).", "r²SCAN+rVV10 relaxation (5 atoms, 64 k-points, 6 steps): 8 s on 4 vCPUs (AMD EPYC).", "r²SCAN+rVV10 relaxation (5 atoms, 338 k-points, 7 steps): 7 s on 16 vCPUs (AMD EPYC).", "r²SCAN+rVV10 single point with band energies, 3 runs (5 atoms, 64 k-points): from 7 s (bands at 22 k-points) to 10 s (bands at 59 k-points) on 4 vCPUs (AMD EPYC), summing to 25 s.", "r²SCAN+rVV10+SOC single point with band energies (5 atoms, 49 k-points, bands at 8 k-points): 12 s on 4 vCPUs (AMD EPYC).", "r²SCAN+rVV10+SOC single point with density of states (5 atoms, 121 k-points, 968-point k-mesh for the density of states): 33 s on 16 vCPUs (AMD EPYC).", "Together these used 15 vCPU-minutes."]}}